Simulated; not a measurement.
{"layers_of": "chd", "formula": "C6H8", "series": "Only the coverage changes.", "abbreviations": {"chd": "1,3-cyclohexadiene, C6H8"}, "face": "CsCl-type RuSi(110)", "about": "Part of a network of reactions for the thermal atomic layer deposition of RuSi on itself. The slab was cut from the crystal at rev-vdW-DF2's lattice (a = 2.931 Å), and is 6.3 Å thick, with its lowest 50% of atoms held and Ru and Si outermost. In rev-vdW-DF2 it had the lowest surface energy of 8 endings of 5 low-index faces that aren't polar, each in its smallest cell, at chemical potentials midway between those of the film's equilibria with its two neighbouring solids. In rev-vdW-DF2's tests of this slab with Cl, CO and an adatom, a finer k-mesh than the energies' moved an energy of adsorption by up to 0.03 eV (1.5%), a wider cell (where the site was the same) by 0.02 eV (1.1%), and more held layers by 0.04 eV (2.2%), where the percentages are of those energies' mean size. The film is taken to be this form of the crystal, though it may grow in another, or be amorphous.", "method": "Plane-wave PAW DFT in our DFT code. rev-vdW-DF2 made the structures and vibrations, from starts that learned potentials proposed, and r²SCAN+rVV10, optB88-vdW and RPBE are single points on those structures. optB88-vdW is close kin to rev-vdW-DF2, so their agreement shows little. RPBE has no dispersion, so it binds large fragments too weakly, to the slab and to each other. A star marks what is adsorbed. Energies are electronic, with no zero-point energy unless they say so. PET-MAD ran with D3 dispersion. The slab is Ru32Si32, with its lowest 32 atoms held, in a cell of 0.97 nm² by 25 Å, with a dipole correction. Its k-mesh is 2×2 shifted for structures and 3×3 for energies, which are extrapolated from a Gaussian smearing of 0.2 eV. Each energy had a search for lower electronic states. rev-vdW-DF2's also tested for a magnet, and the other methods have spin only where it found one. Each layer is the lowest that was found with every copy whole and touching the slab, and with no atom of the slab over about 1.8 Å from its site. It has to repeat with the cell, so an order that doesn't fit is missed. Copies may not come within bonding distance, of about 1.25 single bonds, except by metal, Si or B atoms, or as bare P. Nothing here tests a layer against breaking up, or against a compound of the film. The cell holds only a few copies, and some counts can't pack evenly in it. So where the binding jumps, and by how much, depends on the cell as well as on the ligand. ", "known_errors": ["Against 9 binding energies of H, O and small molecules on Ru, Rh and Ir, derived from measurements, the mean absolute error was 0.33 eV (29% of the mean size) in rev-vdW-DF2, 0.49 (43%) in r²SCAN+rVV10, 0.33 (29%) in optB88-vdW and 0.29 (25%) in RPBE. In rev-vdW-DF2, all of them were too strong. RPBE's error is mostly that of NH₃ and two alkanes, which it binds too weakly or not at all. In rev-vdW-DF2, 7 differences between them of over 0.2 eV (0.61 on average) were 25% off, and 100% had the right sign. So rev-vdW-DF2 missed our pass mark (0.2 eV and 25%, with differences under 50% off and 85% right in sign). Trends between faces are barely tested. No measured case had a halogen, a precursor or a large ligand, or was on Mo or a compound.", "Against the 7 densest layers seen in vacuum on Ru and Rh, the mean absolute error was 0.10 of a layer (17% of the mean size) in rev-vdW-DF2, 0.14 (23%) in r²SCAN+rVV10, 0.10 (17%) in optB88-vdW and 0.08 (14%) in RPBE. Ours end where one more molecule binds by under 30 kT, partly at assumed temperatures, and Cl's and Br's were 56% and 31% too dense in rev-vdW-DF2, though slow sticking may limit the measured ones. Against 2 measured falls of binding with coverage on Ru, the mean absolute error was 0.18 eV (41% of the mean size) in rev-vdW-DF2, 0.15 (34%) in r²SCAN+rVV10, 0.18 (40%) in optB88-vdW and 0.07 (16%) in RPBE. So rev-vdW-DF2 met our pass mark (20% in the layers, and 0.2 eV and 50% in the falls). No measured case was of a large ligand, or on Mo or a compound.", "For 42 random fragments and faces, a search twice as long from another seed differed by 0.010 eV a copy on average over 216 counts (4% of their mean change with coverage), and 0.24 at worst, where no atom of the slab had moved by over 0.8 Å. Where one had, it was 0.037 eV a copy on average over 69 counts (11% of their mean change with coverage), and 0.23 at worst.", "In 54 random cases with no spin in the narrower cells, VASP's r²SCAN+rVV10 gave the changes in a copy's mean energy with coverage within 0.011 eV of this program's on average (2.4% of their mean size), and 0.05 eV at worst."], "search": "At each count the learned potential PET-MAD began 80 to 96 relaxations, of ordered and random arrangements and of changes to the lowest. Another learned potential also ranked the lowest, with short anneals. DFT relaxed up to 4 of each count, and a lower one may exist.", "reaction": "chd(g) → chd*", "how_to_read": "A further copy's energy is the mean for those added since the row before. Structures have z from the clean slab's highest atom, and leave out H. Distances between copies leave out H.", "clean_face_in_rev-vdW-DF2": {"sides_Å": [[10.15, 0.0], [-3.38, 9.57]], "repeats_of_its_smallest_cell": 8, "work_function_eV": 5.14, "highest_atoms_Å": "Si 6.77 5.98 -2.09; Si 1.69 5.98 -2.09; Si 5.08 3.59 -2.09; Si 8.46 1.20 -2.09; Si 0.00 3.59 -2.09; Si 3.38 1.20 -2.09; Si 3.38 8.38 -2.09; Si -1.69 8.37 -2.09; Ru 4.23 5.98 -2.18; Ru -0.85 5.98 -2.18; Ru 2.54 3.59 -2.18; Ru 5.92 1.20 -2.18; Ru 7.61 3.59 -2.18; Ru 0.85 1.20 -2.18; Ru 0.85 8.37 -2.18; Ru 5.92 8.37 -2.18; Si 5.08 7.18 0.00; Si 0.00 7.18 0.00; Si 3.39 4.79 0.00; Si 6.77 2.39 0.00; Si -1.69 4.79 0.00; Si 1.69 2.39 0.00; Si 5.08 0.00 0.00; Si 0.00 0.00 0.00; Ru 5.92 4.79 -0.15; Ru 0.85 4.79 -0.15; Ru 4.23 2.39 -0.15; Ru 7.62 0.00 -0.15; Ru -0.85 2.39 -0.15; Ru 2.54 0.00 -0.15; Ru 2.54 7.18 -0.15; Ru -2.54 7.18 -0.15"}, "layers": [{"copies": 1, "per_nm²": 1.0, "each_further_copy_eV": {"rev-vdW-DF2": -1.53, "r²SCAN+rVV10": -1.67, "optB88-vdW": -1.41, "RPBE": -0.05, "range": "1.62 eV, 139% of their mean size (0.26 eV without RPBE)", "signs": "agree"}, "in_rev-vdW-DF2": {"copies_by_their_bonds": {"C to 1 Ru (×4)": 1}, "bonds_to_the_slab_Å": {"C–Ru": "2.30 to 2.33"}, "mean_bader_charge_e": -0.2, "work_function_eV": 4.19, "largest_move_of_a_slab_atom_Å": 0.21, "structure_Å": "C 5.82 5.76 2.14; C 6.67 6.96 2.14; C 8.06 6.85 2.32; C 8.68 5.58 2.88; C 7.78 4.32 2.88; C 6.38 4.48 2.32"}}, {"copies": 2, "per_nm²": 2.1, "each_further_copy_eV": {"rev-vdW-DF2": -1.22, "r²SCAN+rVV10": -1.36, "optB88-vdW": -1.1, "RPBE": 0.64, "range": "2.00 eV, 185% of their mean size (0.26 eV without RPBE)", "signs": "differ, but only by RPBE's"}, "mean_of_all_copies_eV": {"rev-vdW-DF2": -1.38, "r²SCAN+rVV10": -1.51, "optB88-vdW": -1.26, "RPBE": 0.3}, "in_rev-vdW-DF2": {"copies_by_their_bonds": {"C to 1 Ru (×4)": 2}, "bonds_to_the_slab_Å": {"C–Ru": "2.29 to 2.35"}, "to_the_nearest_other_copy_Å": "3.38", "mean_bader_charge_e": -0.28, "work_function_eV": 3.69, "largest_move_of_a_slab_atom_Å": 0.21, "structure_Å": "C 1.75 6.84 2.18; C 0.90 5.64 2.18; C 1.50 4.37 2.29; C 2.91 4.19 2.82; C 3.79 5.45 2.82; C 3.15 6.71 2.29; C 9.25 1.54 2.18; C 8.40 0.34 2.18; C 7.00 0.48 2.29; C 6.36 1.75 2.82; C 7.25 3.00 2.82; C 8.66 2.81 2.29"}}, {"copies": 3, "per_nm²": 3.1, "each_further_copy_eV": {"rev-vdW-DF2": 0.17, "r²SCAN+rVV10": 0.13, "optB88-vdW": 0.01, "RPBE": 1.83, "range": "1.82 eV, 340% of their mean size (0.16 eV without RPBE)", "signs": "too near zero to tell"}, "mean_of_all_copies_eV": {"rev-vdW-DF2": -0.86, "r²SCAN+rVV10": -0.97, "optB88-vdW": -0.84, "RPBE": 0.81}, "in_rev-vdW-DF2": {"copies_by_their_bonds": {"C to 1 Ru (×3); C to 1 Si": 2, "C to 1 Ru (×2)": 1}, "bonds_to_the_slab_Å": {"C–Ru": "2.23 to 2.52", "C–Si": "1.96 to 1.98"}, "to_the_nearest_other_copy_Å": "3.35 to 3.36", "mean_bader_charge_e": -0.62, "work_function_eV": 3.64, "largest_move_of_a_slab_atom_Å": 0.41, "structure_Å": "C 3.00 8.15 2.87; C 3.34 9.46 2.29; C 4.65 9.95 2.42; C 5.65 9.18 3.26; C 4.98 8.33 4.35; C 3.75 7.62 3.85; C 1.83 0.68 2.02; C 3.23 0.80 2.16; C 3.84 2.14 2.14; C 3.05 3.19 2.96; C 1.54 2.96 2.99; C 1.12 2.00 1.89; C 6.31 6.09 2.13; C 7.69 6.52 2.08; C 8.65 5.36 2.25; C 8.22 4.39 3.35; C 6.85 3.78 3.04; C 5.95 4.74 2.29"}}, {"copies": 4, "per_nm²": 4.1, "each_further_copy_eV": {"rev-vdW-DF2": 1.25, "r²SCAN+rVV10": 1.23, "optB88-vdW": 0.87, "RPBE": 2.92, "range": "2.05 eV, 131% of their mean size (0.38 eV without RPBE)", "signs": "agree"}, "mean_of_all_copies_eV": {"rev-vdW-DF2": -0.33, "r²SCAN+rVV10": -0.42, "optB88-vdW": -0.41, "RPBE": 1.34}, "in_rev-vdW-DF2": {"copies_by_their_bonds": {"C to 1 Ru (×2)": 2, "C to 1 Ru; C to 1 Si; H to 1 Ru": 1, "C to 1 Ru; C to 1 Si": 1}, "bonds_to_the_slab_Å": {"C–Ru": "2.19 to 2.35", "C–Si": "1.98", "H–Ru": "2.00"}, "to_the_nearest_other_copy_Å": "3.11 to 3.19", "mean_bader_charge_e": -0.48, "work_function_eV": 3.73, "largest_move_of_a_slab_atom_Å": 0.6, "structure_Å": "C 1.84 6.40 2.85; C 0.83 5.49 2.28; C 1.06 4.11 2.33; C 2.35 3.64 3.00; C 2.69 4.51 4.21; C 2.67 5.96 3.82; C 7.60 -0.55 3.16; C 7.99 0.38 2.09; C 9.42 0.89 2.18; C 9.93 1.06 3.63; C 9.63 -0.11 4.56; C 8.28 -0.72 4.30; C -0.84 8.81 3.03; C -0.49 9.86 2.07; C 0.94 10.36 2.21; C 1.40 10.50 3.68; C 1.10 9.27 4.55; C -0.14 8.54 4.14; C 7.15 3.63 3.08; C 5.96 4.00 2.33; C 5.51 5.34 2.32; C 6.29 6.33 3.14; C 7.76 5.99 3.29; C 7.99 4.55 3.59"}}], "denser_layers": "With 5 copies PET-MAD's relaxations left no such layer: two copies came within bonding distance (53 starts); a copy rose out of contact with the slab (10 starts); a copy broke up (1 start). DFT didn't try that count. Beyond 3 in the cell further copies are unbound against chd(g) in every method, so those rows are forced packings. A real layer may saturate well before that.", "whether_the_methods_agree_on_further_copies": {"margin_eV": 0.05, "on_each_member's_sign": {"agree": 1, "disagree": 1, "too_close_to_tell": 2}, "on_each_pair's_order": {"agree": 6, "disagree": 0}}, "run_times": ["a search for a fragment's layers with the learned potential PET-MAD (134 atoms): 2,639 s on 16 vCPUs (Intel Xeon).", "anneals by molecular dynamics, and relaxations with a learned potential, and not DFT, 4 runs (78 to 120 atoms): 77 to 134 s each on one shared H100.", "relaxations with a learned potential, and not DFT, 4 runs (78 to 120 atoms): 1 to 2 s each on one shared H100.", "rev-vdW-DF2 relaxation of a slab in our DFT code, 16 runs (64 to 120 atoms): 22 to 330 s each on 16 vCPUs (AMD EPYC, Intel Xeon).", "rev-vdW-DF2 single point on a slab in our DFT code, with a search for lower electronic states, 6 runs (64 to 120 atoms): 13 to 222 s each on 16 vCPUs (AMD EPYC).", "r²SCAN+rVV10 single point on a slab in our DFT code, with a search for lower electronic states, 5 runs (64 to 120 atoms): 79 to 132 s each on 16 vCPUs (AMD EPYC).", "optB88-vdW single point on a slab in our DFT code, with a search for lower electronic states, 5 runs (64 to 120 atoms): 22 to 42 s each on 16 vCPUs (AMD EPYC).", "RPBE single point on a slab in our DFT code, with a search for lower electronic states, 5 runs (64 to 120 atoms): 19 to 33 s each on 16 vCPUs (AMD EPYC)."]}